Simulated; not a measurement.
{"formula": "Zn3As2O6", "space_group": "Pbam", "property": "band gap", "method": {"name": "HSE06, without phonons or spin–orbit coupling, but for the values that name the coupling", "program": "dft"}, "structure": {"cell": {"a": 6.139, "b": 14.375, "c": 7.818}, "sites": [["Zn", "4e", 0, 0, 0.1852], ["Zn", "8i", 0.067, 0.2217, 0.2844], ["As", "4g", 0.0885, 0.6254, 0], ["As", "4h", 0.2268, 0.4017, 0.5], ["O", "4g", 0.1657, 0.0614, 0], ["O", "4h", 0.164, 0.2812, 0.5], ["O", "8i", 0.0863, 0.8957, 0.3261], ["O", "8i", 0.1524, 0.6998, 0.1748]], "relaxed_in": "r²SCAN", "starting_structure": "a measured one from the Crystallography Open Database"}, "values": {"band_gap_eV": 4.81, "gap_type": "direct", "valence_top_at": "Γ", "conduction_bottom_at": "Γ", "least_direct_gap_eV": 4.81, "band_gap_with_spin_orbit_eV": 4.8}, "ground_state": {"method": "r²SCAN", "program": "dft", "energy_above_hull_meV_per_atom": 0, "band_gap_eV": 3.9, "magnetic_order": "none"}, "notes_on_the_results": {"notes": ["The gap with spin–orbit coupling is HSE06's, less the 0.01 eV that the coupling takes from the gap in r²SCAN on this structure."], "on_the_method": {"known_error": "In our tests on crystals other than halides to which it gave 4 to 6 eV, HSE06 missed 14 measured band gaps by 0.4 eV on average, nearly always too narrow, and 28 edges of absorption by as much, either way."}}, "run_times": {"this_property": ["HSE06 single point with band energies (44 atoms, 8 k-points, bands at 5 k-points): 93 s on 16 vCPUs (AMD EPYC).", "r²SCAN+SOC single point with band energies (44 atoms, 18 k-points, with a search for the band edges over many further k-points): 87 s on 16 vCPUs (AMD EPYC).", "Together these used 48 vCPU-minutes.", "Of these, the runs added for a study of the band edges with spin–orbit coupling (methods run: r²SCAN+SOC) used 23 vCPU-minutes.", "A calculation may also rest on runs that weren't added for it."]}}